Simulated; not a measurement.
{"subject": "A step of wet etching: the Si–O bond of Si(CH₂SiH₃)(OH)₂–OSiH₃, attacked in water by water, helped by H₃PO₄, with 3 further water molecules", "context": "The cluster is a free molecule that stands for one site of a low-k film or a silane's monolayer, with no lattice to hold it. The etchant is met in hot phosphoric acid. Clusters and etchants are crossed systematically, so this needn't be a workable etch, and one step's rate isn't a film's etch rate.", "cluster_smiles": "O[Si:1](O)(C[SiH3])[O:2][SiH3]", "etchant_smiles": "[OH2:3].OP(O)(O)=O", "numbered_atoms": "1 is the centre, 2 leaves it, and 3 or an atom like it attacks. Protons on N, O, S and halogens are free to move, so the names are of the starting forms.", "total_charge": 0, "method": {"search": "A learned potential (OrbMol-v2), with a correction for the solvent that we fitted to DFT, searched at random for the complexes, intermediates and saddles, with protons passing directly or by way of the other molecules. It kept only paths on which the named etchant breaks the named bond, though a water may bind the centre too, and which leave the cluster's other bonds whole. So an attack by another of the molecules, on another bond or on a capping group may be faster. Most of that search ran on a quicker network that we taught to copy the potential, which then refined the lowest. All structures are closed shells, so no path by way of radicals, or of the solid's own electrons and holes, was searched.", "structures_and_vibrations": "B3LYP-D4 in PySCF, in a C-PCM continuum of water with SMD's radii (but at least 2 Å for metals), then converged the lowest candidates, followed each saddle downhill to both its ends by relaxations in short steps, and gave the vibrations, by differences of its forces. Its basis is def2-SVP on H to F, and def2-TZVP on heavier atoms without the main groups' f functions, with diffuse functions on N, chalcogens and halogens. Every structure, vibration and energy here is from DFT or beyond. ", "energies": "Final energies are single points by PySCF, in the def2-TZVPD basis with density fitting, in SMD's continuum of water at 25 °C, with SMD18's radii for Br and I and at least 2 Å for each metal. Elements past Kr have def2's scalar-relativistic core potentials, and there is no other relativity, no spin–orbit coupling and no counterpoise correction. The second continuum is C-PCM, with 1.2 times the van der Waals radii (1.32 Å for H, and at least 2.4 Å for metals) and no surface tensions. The values in a vacuum are on the same structures. There most ions with two or more negative charges don't bind their last electrons, which only the basis holds in. CCSD(T) is a composite estimate of its basis limit in a vacuum, with ωB97M-V's solvation energy added: Hartree–Fock in quadruple zeta, MP2's correlation extrapolated from triple and quadruple zeta (both by PySCF), and Psi4's DLPNO-CCSD(T) less its local MP2 in triple zeta, with its normal cut-offs, but for a tight one on pairs and looser ones on triples. The bases are jun-cc-pV(n+d)Z for H, B to F and Al to Cl, cc-pwCVnZ for the d block, and aug-cc-pwCVnZ less its highest diffuse shell for the heavier p block, with core potentials from Cu on. The d block's outer cores and the heavier p block's d shells are correlated, and other cores are frozen. On 14 small reactions of ours, the local approximation was 0.014 eV (0.6% of their mean size) from canonical CCSD(T) on average, and at most 0.04 eV (3%), and bound every complex a little too weakly.", "charges_and_bond_orders": "Charges, Wiberg's bond orders (both in intrinsic atomic orbitals) and frontier levels are ωB97M-V's in SMD. Atoms are numbered by their lines in that point's own structure, and angles are in degrees.", "free_energies": "A free energy adds to each method's energy the zero-point and thermal terms of a rigid rotor and harmonic oscillator, with Grimme's free-rotor entropy for soft modes, at 1 mol/L. Each state is the lowest arrangement that was found for it, with no symmetry number or entropy of conformers, so values are for one bond. Changes of conformer and of hydrogen bonds, the moves of protons away from an intermediate's centre or within the reactants' and products' complexes, and a metal's uptake of water are all taken to be fast.", "barriers_and_rates": "The barrier is the largest rise in free energy along the path, from the separate reactants, their complex, or any intermediate that is reached before that rise's top. B3LYP-D4, with estimated thermal terms, judges which minima off the path are so reached. But where such a minimum seemed deep enough to raise the barrier, and its way in lay within about 30 kJ/mol of that top, ωB97M-V at 25 °C settles it for all methods. Every method's barrier is along the path that is lowest by ωB97M-V, which needn't be its own lowest. Rates are Eyring's, with no tunnelling or recrossing. The continuum is that of pure water at 25 °C at every temperature, which is a rough stand-in for a hot or concentrated bath, and its own entropy is counted in the energy. Bringing molecules together costs a gas's entropy here, so a barrier from the separate reactants probably grows too fast with temperature, by roughly 15 kJ/mol in 100 K, and these rates give no reliable activation energy."}, "known_errors": "These calculations missed their check against measurements, in every method. On 31 measured rates of molecules in water, ωB97M-V's barriers are 13 kJ/mol (17%) off on average, which is over a hundredfold in rate. It orders 49 of 53 clearly different pairs of molecules' rates rightly, but its differences are about as far off as the measured ones are large. Against 19 etch rates of Si, Ge and their compounds, each taken as one site's barrier, it's 27 kJ/mol (30%) off, and orders only 16 of 21 clear pairs rightly, so it doesn't predict selectivities. Its 22 activation energies are 30 kJ/mol (51%) too low on average. No molecule tested an oxidation, fluoride's attack on Si, or any bond of Si or Ge but Si–O, and nothing tested HfO₂, ZrO₂, a low-k film or any III–V compound but AlN. For Si–O bonds, ωB97M-V's barriers are 13 kJ/mol (19%) too high on average for four methylsiloxanes with H₃O⁺ and OH⁻, but 30 (30%) too low against six etch rates of silica. Water's own path also runs in such a bath, so a barrier above water's doesn't mean that this etchant slows the step. In our own tests, three new searches in place of the one, with an earlier and less thorough way of following them up, moved 102 barriers by 4 kJ/mol (6%) on average, 13 of them by over 10, and by at most 26. Converging and vibrating the structures again in a triple-zeta basis on every atom moved 21 smaller cases' barriers by 1.2 kJ/mol (1.4%) on average, and by at most 4. The forces leave out the grid's response. Adding it, on a finer grid, moved 34 structures' free energies by 0.3 kJ/mol on average (0.4% of a typical barrier), and by at most 3.", "separate_reactants": {"about": "The zero of every level is the cluster alone at 1 mol/L, and the etchant together with its waters at 1 mol/L, each in the continuum.", "cluster": {"centre": "Si2", "centre's_charge": 1.86, "centre's_neighbours": [{"atoms": "Si2–O6", "group": "O(Si), which leaves", "length_ang": 1.63, "bond_order": 0.72, "charge": -1.02, "hydrogen_bonds_accepted": 0}, {"atoms": "Si2–O1", "group": "OH", "length_ang": 1.647, "bond_order": 0.75, "charge": -0.91, "hydrogen_bonds_accepted": 0, "angle_from_the_leaving_atom": 110}, {"atoms": "Si2–O3", "group": "OH", "length_ang": 1.649, "bond_order": 0.75, "charge": -0.91, "hydrogen_bonds_accepted": 0, "angle_from_the_leaving_atom": 103}, {"atoms": "Si2–C4", "group": "CH₂(Si)", "length_ang": 1.844, "bond_order": 0.77, "charge": -1.15, "angle_from_the_leaving_atom": 112}], "highest_filled_eV": -10.76, "lowest_empty_eV": 0.75}, "etchant_with_its_waters": {"molecules": "H₃PO₄ + 4 H₂O", "highest_filled_eV": -11.133}}, "mechanism": "associative: the centre takes a new group, and the bond breaks afterwards", "lowest_path_found": [{"point": "the reactants' complex", "molecules": "Si₃CH₁₀O₃ + H₃PO₄ + 4 H₂O", "free_energy_at_25_C_kJ_per_mol": {"ωB97M-V": 17.8, "PBE0-D3(BJ)": 9.7, "r²SCAN-D4": 9.4, "LC-ωPBE-D3(BJ)": 17.0, "ωB97M-V in C-PCM": 19.9}, "energy_without_thermal_terms_by_ωB97M-V_kJ_per_mol": -45.9, "centre": "Si2", "centre's_charge": 1.84, "centre's_neighbours": [{"atoms": "Si2–O6", "group": "O(Si), which leaves", "length_ang": 1.632, "bond_order": 0.74, "charge": -1.01, "hydrogen_bonds_accepted": 0}, {"atoms": "Si2–O1", "group": "OH", "length_ang": 1.651, "bond_order": 0.74, "charge": -0.89, "hydrogen_bonds_accepted": 1, "angle_from_the_leaving_atom": 110}, {"atoms": "Si2–O3", "group": "OH", "length_ang": 1.652, "bond_order": 0.72, "charge": -0.88, "hydrogen_bonds_accepted": 1, "angle_from_the_leaving_atom": 107}, {"atoms": "Si2–C4", "group": "CH₂(Si)", "length_ang": 1.839, "bond_order": 0.8, "charge": -1.13, "angle_from_the_leaving_atom": 112}], "imaginary_modes_counted_as_real_per_cm": ["25i"]}, {"point": "saddle 1", "what": "Between the two ends of its descents, Si2–O16 forms, H28 moves from O14 to O8, H29 moves from O8 to O6 and H32 moves from O9 to O14.", "unstable_mode_per_cm": "422i", "that_mode_mostly_changes": ["O8–H29", "O6–H29"], "free_energy_at_25_C_kJ_per_mol": {"ωB97M-V": 95.1, "PBE0-D3(BJ)": 92.5, "r²SCAN-D4": 85.8, "LC-ωPBE-D3(BJ)": 92.8, "ωB97M-V in C-PCM": 103.4}, "energy_without_thermal_terms_by_ωB97M-V_kJ_per_mol": 25.4, "note": "By ωB97M-V, with the thermal terms, it lies under a neighbouring minimum, and so is no barrier from that side.", "centre": "Si2", "centre's_charge": 1.78, "centre's_neighbours": [{"atoms": "Si2–O6", "group": "OH(Si), which leaves", "length_ang": 1.816, "bond_order": 0.46, "charge": -0.89, "hydrogen_bonds_accepted": 0}, {"atoms": "Si2–O1", "group": "OH", "length_ang": 1.644, "bond_order": 0.77, "charge": -0.9, "hydrogen_bonds_accepted": 0, "angle_from_the_leaving_atom": 91}, {"atoms": "Si2–O3", "group": "OH", "length_ang": 1.659, "bond_order": 0.73, "charge": -0.89, "hydrogen_bonds_accepted": 0, "angle_from_the_leaving_atom": 89}, {"atoms": "Si2–C4", "group": "CH₂(Si)", "length_ang": 1.859, "bond_order": 0.77, "charge": -1.11, "angle_from_the_leaving_atom": 95}, {"atoms": "Si2–O16", "group": "OH₂", "length_ang": 2.053, "bond_order": 0.32, "charge": -0.72, "hydrogen_bonds_accepted": 0, "angle_from_the_leaving_atom": 174}], "other_changing_bonds": [{"atoms": "O6–H29", "length_ang": 1.166, "bond_order": 0.45}, {"atoms": "O8–H29", "length_ang": 1.253, "bond_order": 0.38}]}, {"point": "intermediate 1", "what": "an adduct", "molecules": "Si₃CH₁₃O₄⁺ + H₂PO₄⁻ + 3 H₂O", "free_energy_at_25_C_kJ_per_mol": {"ωB97M-V": 95.1, "PBE0-D3(BJ)": 94.7, "r²SCAN-D4": 90.8, "LC-ωPBE-D3(BJ)": 92.8, "ωB97M-V in C-PCM": 99.7}, "energy_without_thermal_terms_by_ωB97M-V_kJ_per_mol": 21.7, "centre": "Si2", "centre's_charge": 1.78, "centre's_neighbours": [{"atoms": "Si2–O6", "group": "OH(Si), which leaves", "length_ang": 1.908, "bond_order": 0.39, "charge": -0.84, "hydrogen_bonds_accepted": 0}, {"atoms": "Si2–O1", "group": "OH", "length_ang": 1.657, "bond_order": 0.73, "charge": -0.88, "hydrogen_bonds_accepted": 0, "angle_from_the_leaving_atom": 85}, {"atoms": "Si2–O3", "group": "OH₂", "length_ang": 1.896, "bond_order": 0.42, "charge": -0.71, "hydrogen_bonds_accepted": 0, "angle_from_the_leaving_atom": 176}, {"atoms": "Si2–C4", "group": "CH₂(Si)", "length_ang": 1.855, "bond_order": 0.78, "charge": -1.11, "angle_from_the_leaving_atom": 92}, {"atoms": "Si2–O16", "group": "OH", "length_ang": 1.659, "bond_order": 0.74, "charge": -0.87, "hydrogen_bonds_accepted": 1, "angle_from_the_leaving_atom": 91}]}, {"point": "saddle 2", "what": "Between the two ends of its descents, Si2–O6 breaks and H31 moves from O3 to O12.", "unstable_mode_per_cm": "641i", "that_mode_mostly_changes": ["O3–H31", "O12–H31"], "free_energy_at_25_C_kJ_per_mol": {"ωB97M-V": 86.5, "PBE0-D3(BJ)": 84.9, "r²SCAN-D4": 79.4, "LC-ωPBE-D3(BJ)": 83.7, "ωB97M-V in C-PCM": 85.9}, "energy_without_thermal_terms_by_ωB97M-V_kJ_per_mol": 22.5, "note": "By ωB97M-V, with the thermal terms, it lies under a neighbouring minimum, and so is no barrier from that side.", "centre": "Si2", "centre's_charge": 1.78, "centre's_neighbours": [{"atoms": "Si2–O6", "group": "OH(Si), which leaves", "length_ang": 1.977, "bond_order": 0.34, "charge": -0.84, "hydrogen_bonds_accepted": 0}, {"atoms": "Si2–O1", "group": "OH", "length_ang": 1.662, "bond_order": 0.73, "charge": -0.88, "hydrogen_bonds_accepted": 0, "angle_from_the_leaving_atom": 83}, {"atoms": "Si2–O3", "group": "OH₂", "length_ang": 1.815, "bond_order": 0.5, "charge": -0.77, "hydrogen_bonds_accepted": 0, "angle_from_the_leaving_atom": 177}, {"atoms": "Si2–C4", "group": "CH₂(Si)", "length_ang": 1.859, "bond_order": 0.77, "charge": -1.11, "angle_from_the_leaving_atom": 89}, {"atoms": "Si2–O16", "group": "OH", "length_ang": 1.666, "bond_order": 0.72, "charge": -0.86, "hydrogen_bonds_accepted": 1, "angle_from_the_leaving_atom": 89}], "other_changing_bonds": [{"atoms": "O3–H31", "length_ang": 1.201, "bond_order": 0.42}, {"atoms": "O12–H31", "length_ang": 1.211, "bond_order": 0.42}]}, {"point": "the products' complex", "molecules": "Si₂CH₈O₃ + H₃PO₄ + SiH₄O + 3 H₂O", "free_energy_at_25_C_kJ_per_mol": {"ωB97M-V": 25.9, "PBE0-D3(BJ)": 20.3, "r²SCAN-D4": 17.8, "LC-ωPBE-D3(BJ)": 27.5, "ωB97M-V in C-PCM": 24.6}, "energy_without_thermal_terms_by_ωB97M-V_kJ_per_mol": -34.6, "centre": "Si2", "centre's_charge": 1.83, "centre's_neighbours": [{"atoms": "Si2–O6", "group": "OH(Si), which leaves", "length_ang": 3.744, "bond_order": 0, "charge": -0.9, "hydrogen_bonds_accepted": 1}, {"atoms": "Si2–O1", "group": "OH", "length_ang": 1.64, "bond_order": 0.77, "charge": -0.94, "hydrogen_bonds_accepted": 0}, {"atoms": "Si2–O3", "group": "OH", "length_ang": 1.637, "bond_order": 0.78, "charge": -0.93, "hydrogen_bonds_accepted": 0}, {"atoms": "Si2–C4", "group": "CH₂(Si)", "length_ang": 1.845, "bond_order": 0.79, "charge": -1.13}, {"atoms": "Si2–O8", "group": "OH", "length_ang": 1.669, "bond_order": 0.68, "charge": -0.88, "hydrogen_bonds_accepted": 1}], "imaginary_modes_counted_as_real_per_cm": ["48i"]}], "barrier": {"at_25_C_kJ_per_mol": {"ωB97M-V": 95.1, "PBE0-D3(BJ)": 94.7, "r²SCAN-D4": 90.8, "LC-ωPBE-D3(BJ)": 92.8, "ωB97M-V in C-PCM": 103.4}, "range_over_the_methods_kJ_per_mol": 12.6, "that_range_as_percent_of_ωB97M-V's_barrier": 13, "by_ωB97M-V_it_runs": "from the separate reactants to intermediate 1", "its_parts_by_ωB97M-V_kJ_per_mol": {"energy_in_a_vacuum": 8.5, "the_continuum": 13.2, "zero_point_energy": 12.5, "thermal_enthalpy": -2.6, "minus_T_times_entropy": 63.5}, "the_same_rise_by_the_structures'_B3LYP-D4_kJ_per_mol": 95.5}, "rates": [{"celsius": 25, "barrier_by_ωB97M-V_kJ_per_mol": 95.1, "log10_of_the_rate_per_second_with_1_mol_per_L_of_etchant": {"ωB97M-V": -3.9, "PBE0-D3(BJ)": -3.8, "r²SCAN-D4": -3.1, "LC-ωPBE-D3(BJ)": -3.5, "ωB97M-V in C-PCM": -5.3}, "log10_of_the_dilute_rate_constant_from_the_separate_reactants_by_ωB97M-V_L_per_mol_s": -3.9}, {"celsius": 80, "barrier_by_ωB97M-V_kJ_per_mol": 107.6, "log10_of_the_rate_per_second_with_1_mol_per_L_of_etchant": {"ωB97M-V": -3.1, "PBE0-D3(BJ)": -2.9, "r²SCAN-D4": -2.3, "LC-ωPBE-D3(BJ)": -2.7, "ωB97M-V in C-PCM": -4.3}}, {"celsius": 160, "barrier_by_ωB97M-V_kJ_per_mol": 125.9, "log10_of_the_rate_per_second_with_1_mol_per_L_of_etchant": {"ωB97M-V": -2.2, "PBE0-D3(BJ)": -2.0, "r²SCAN-D4": -1.5, "LC-ωPBE-D3(BJ)": -1.9, "ωB97M-V in C-PCM": -3.2}}], "another_path": {"mechanism": "associative: the centre takes a new group, and the bond breaks afterwards", "points": ["the reactants' complex", {"point": "saddle 3", "what": "Between the two ends of its descents, Si2–O8 forms and H28 moves from O8 to O15.", "unstable_mode_per_cm": "230i", "that_mode_mostly_changes": ["O8–H28", "O15–H28"], "free_energy_at_25_C_kJ_per_mol": {"ωB97M-V": 99.9, "PBE0-D3(BJ)": 90.9, "r²SCAN-D4": 85.3, "LC-ωPBE-D3(BJ)": 93.8, "ωB97M-V in C-PCM": 106.5}, "energy_without_thermal_terms_by_ωB97M-V_kJ_per_mol": 28.7, "centre": "Si2", "centre's_charge": 1.75, "centre's_neighbours": [{"atoms": "Si2–O6", "group": "O(Si), which leaves", "length_ang": 1.704, "bond_order": 0.63, "charge": -0.98, "hydrogen_bonds_accepted": 1}, {"atoms": "Si2–O1", "group": "OH", "length_ang": 1.701, "bond_order": 0.67, "charge": -0.84, "hydrogen_bonds_accepted": 1, "angle_from_the_leaving_atom": 117}, {"atoms": "Si2–O3", "group": "OH", "length_ang": 1.795, "bond_order": 0.53, "charge": -0.85, "hydrogen_bonds_accepted": 1, "angle_from_the_leaving_atom": 91}, {"atoms": "Si2–C4", "group": "CH₂(Si)", "length_ang": 1.869, "bond_order": 0.78, "charge": -1.1, "angle_from_the_leaving_atom": 118}, {"atoms": "Si2–O8", "group": "OH", "length_ang": 1.849, "bond_order": 0.48, "charge": -0.82, "hydrogen_bonds_accepted": 1, "angle_from_the_leaving_atom": 91}], "other_changing_bonds": [{"atoms": "O8–H28", "length_ang": 1.321, "bond_order": 0.33}, {"atoms": "O15–H28", "length_ang": 1.122, "bond_order": 0.51}]}, {"point": "intermediate 2", "what": "an adduct", "molecules": "Si₃CH₁₁O₄⁻ + H₃PO₄ + H₃O⁺ + 2 H₂O", "free_energy_at_25_C_kJ_per_mol": {"ωB97M-V": 94.3, "PBE0-D3(BJ)": 86.9, "r²SCAN-D4": 78.7, "LC-ωPBE-D3(BJ)": 89.9, "ωB97M-V in C-PCM": 96.8}, "energy_without_thermal_terms_by_ωB97M-V_kJ_per_mol": 13.1, "centre": "Si2", "centre's_charge": 1.76, "centre's_neighbours": [{"atoms": "Si2–O6", "group": "O(Si), which leaves", "length_ang": 1.825, "bond_order": 0.49, "charge": -0.99, "hydrogen_bonds_accepted": 1}, {"atoms": "Si2–O1", "group": "OH", "length_ang": 1.714, "bond_order": 0.64, "charge": -0.83, "hydrogen_bonds_accepted": 1, "angle_from_the_leaving_atom": 86}, {"atoms": "Si2–O3", "group": "OH", "length_ang": 1.696, "bond_order": 0.69, "charge": -0.87, "hydrogen_bonds_accepted": 1, "angle_from_the_leaving_atom": 88}, {"atoms": "Si2–C4", "group": "CH₂(Si)", "length_ang": 1.872, "bond_order": 0.76, "charge": -1.11, "angle_from_the_leaving_atom": 97}, {"atoms": "Si2–O8", "group": "OH", "length_ang": 1.812, "bond_order": 0.51, "charge": -0.85, "hydrogen_bonds_accepted": 1, "angle_from_the_leaving_atom": 168}]}, {"point": "saddle 4", "what": "Between the two ends of its descents, Si2–O6 breaks and H29 moves from O9 to O6.", "unstable_mode_per_cm": "685i", "that_mode_mostly_changes": ["O6–H29", "O9–H29"], "free_energy_at_25_C_kJ_per_mol": {"ωB97M-V": 97.0, "PBE0-D3(BJ)": 87.5, "r²SCAN-D4": 78.7, "LC-ωPBE-D3(BJ)": 91.5, "ωB97M-V in C-PCM": 102.6}, "energy_without_thermal_terms_by_ωB97M-V_kJ_per_mol": 23.1, "centre": "Si2", "centre's_charge": 1.76, "centre's_neighbours": [{"atoms": "Si2–O6", "group": "O(Si), which leaves", "length_ang": 1.934, "bond_order": 0.4, "charge": -0.92, "hydrogen_bonds_accepted": 1}, {"atoms": "Si2–O1", "group": "OH", "length_ang": 1.697, "bond_order": 0.66, "charge": -0.84, "hydrogen_bonds_accepted": 1, "angle_from_the_leaving_atom": 84}, {"atoms": "Si2–O3", "group": "OH", "length_ang": 1.687, "bond_order": 0.7, "charge": -0.87, "hydrogen_bonds_accepted": 1, "angle_from_the_leaving_atom": 86}, {"atoms": "Si2–C4", "group": "CH₂(Si)", "length_ang": 1.867, "bond_order": 0.77, "charge": -1.11, "angle_from_the_leaving_atom": 94}, {"atoms": "Si2–O8", "group": "OH", "length_ang": 1.774, "bond_order": 0.55, "charge": -0.86, "hydrogen_bonds_accepted": 1, "angle_from_the_leaving_atom": 168}], "other_changing_bonds": [{"atoms": "O6–H29", "length_ang": 1.211, "bond_order": 0.41}, {"atoms": "O9–H29", "length_ang": 1.204, "bond_order": 0.42}]}, "the products' complex"], "barrier_at_25_C_kJ_per_mol": {"ωB97M-V": 99.9, "PBE0-D3(BJ)": 90.9, "r²SCAN-D4": 85.3, "LC-ωPBE-D3(BJ)": 93.8, "ωB97M-V in C-PCM": 106.5}}, "net_reaction": {"about": "That bond's reaction with the neutral reagent, between separate molecules in the continuum with no explicit water, each at 1 mol/L but for water, which is pure. Against eight measured equilibria, ωB97M-V's net reactions are 28 kJ/mol (109%) too favourable for the four in which HF replaces a borate's OH, and 6 (47%) off on average for the rest.", "smiles": "O + O[Si](O)(C[SiH3])O[SiH3] >> O[SiH3] + O[Si](O)(O)C[SiH3]", "free_energy_at_25_C_kJ_per_mol": {"ωB97M-V": 6.5, "PBE0-D3(BJ)": 7.8, "r²SCAN-D4": 5.8, "LC-ωPBE-D3(BJ)": 9.8, "CCSD(T)": 8.6, "ωB97M-V in C-PCM": 6.5}, "energy_without_thermal_terms_by_ωB97M-V_kJ_per_mol": 21.8}, "other_saddles_or_held_points": {"about": "These are the structures' own B3LYP-D4 energies, with no thermal terms, above the reactants' complex. None is on the paths above.", "list": [{"between": ["the reactants' complex", "an adduct"], "is_a_saddle": true, "energy_kJ_per_mol": 70.1, "changing_bonds_ang": ["Si–O 2.32"]}, {"between": ["intermediate 2", "an adduct"], "is_a_saddle": true, "energy_kJ_per_mol": 78.4, "changing_bonds_ang": ["O–H 1.29", "O–H 1.14"]}, {"between": ["intermediate 1", "an adduct"], "is_a_saddle": true, "energy_kJ_per_mol": 88.7, "changing_bonds_ang": ["O–H 1.17", "O–H 1.25"]}, {"between": ["the reactants' complex", "the products' complex"], "is_a_saddle": true, "energy_kJ_per_mol": 89.5, "changing_bonds_ang": ["Si–O 1.90", "Si–O 1.95", "O–H 1.15", "O–H 1.29", "O–H 1.50", "O–H 1.03"]}]}, "starts_in_the_search": 9301, "series": ["Si(OH)₂R–OSiH₃, in which what changes is the group R on the centre", "Si(CH₂SiH₃)(OH)₂–OSiH₃ with each etchant"], "structures_ang": {"the separate cluster": ["O -1.014 1.375 -1.493", "Si -0.791 0.873 0.060", "O -1.756 1.722 1.092", "C -1.087 -0.947 0.074", "Si -0.085 -1.966 -1.141", "O 0.716 1.238 0.562", "Si 2.195 0.814 1.136", "H -0.946 2.319 -1.699", "H -2.714 1.701 0.945", "H -0.874 -1.316 1.093", "H -2.158 -1.138 -0.118", "H 1.363 -1.646 -1.023", "H -0.506 -1.691 -2.538", "H -0.257 -3.418 -0.878", "H 2.598 1.795 2.171", "H 2.138 -0.544 1.731", "H 3.178 0.829 0.027"], "the reactants' complex": ["O 0.684 -1.684 0.200", "Si 0.575 -0.911 -1.255", "O 0.320 0.697 -0.979", "C 2.157 -1.163 -2.159", "Si 3.657 -0.197 -1.575", "O -0.709 -1.466 -2.096", "Si -1.965 -2.520 -2.234", "O -1.935 3.603 1.166", "O -0.849 -0.265 1.992", "P -0.068 0.971 2.577", "O -0.937 1.985 3.226", "O 0.795 1.585 1.412", "O 0.960 0.351 3.586", "O -2.050 1.865 -0.910", "O 2.536 -1.307 2.326", "O -3.058 0.023 0.791", "H 0.048 -1.376 0.885", "H -0.589 1.105 -1.074", "H 2.404 -2.239 -2.126", "H 1.990 -0.907 -3.221", "H 3.946 -0.464 -0.143", "H 4.854 -0.581 -2.367", "H 3.440 1.263 -1.741", "H -2.791 -2.488 -1.001", "H -2.786 -2.104 -3.393", "H -1.454 -3.895 -2.444", "H -1.632 3.081 1.946", "H -2.816 3.928 1.407", "H -1.764 -0.115 1.524", "H 1.617 -0.291 3.146", "H 0.642 1.239 0.476", "H -2.013 2.572 -0.209", "H -2.472 2.263 -1.686", "H 3.352 -0.873 2.030", "H 2.037 -1.492 1.499", "H -3.297 -0.823 0.381", "H -2.829 0.632 0.045"], "saddle 1": ["O 0.843 -0.467 1.103", "Si 0.235 1.052 0.942", "O 0.562 2.196 2.098", "C -0.684 1.531 -0.601", "Si -1.347 3.281 -0.584", "O -1.257 0.601 1.874", "Si -1.766 1.169 3.375", "O -2.488 -1.228 0.877", "O 0.574 -1.347 -2.558", "P 2.009 -1.065 -2.233", "O 2.865 -1.839 -3.355", "O 2.424 -1.733 -0.838", "O 2.465 0.366 -2.140", "O -1.094 -2.571 -0.900", "O 1.193 -3.945 -0.176", "O 2.012 1.603 0.076", "H 1.556 -0.791 0.519", "H 1.429 2.624 2.111", "H -0.050 1.419 -1.493", "H -1.547 0.856 -0.724", "H -2.096 3.574 -1.835", "H -0.240 4.268 -0.475", "H -2.268 3.495 0.561", "H -3.006 0.408 3.654", "H -2.066 2.613 3.309", "H -0.755 0.880 4.413", "H -3.272 -0.879 0.421", "H -1.942 -1.712 0.177", "H -1.854 -0.276 1.390", "H 3.823 -1.681 -3.299", "H 2.012 -2.635 -0.643", "H -0.510 -2.060 -1.532", "H -1.703 -3.078 -1.459", "H 1.330 -4.702 -0.766", "H 0.284 -3.617 -0.379", "H 2.220 1.137 -0.808", "H 2.107 2.554 -0.102"], "intermediate 1": ["O 2.800 -0.569 -0.347", "Si 1.229 -0.043 -0.307", "O 1.592 1.255 -1.640", "C 0.680 1.263 0.890", "Si 2.010 1.805 2.093", "O 0.980 -1.416 0.994", "Si 2.064 -2.640 1.444", "O -2.963 0.435 1.068", "O -1.794 0.577 -2.543", "P -1.800 2.112 -2.109", "O -2.729 2.780 -3.232", "O -0.391 2.661 -2.217", "O -2.508 2.310 -0.805", "O -1.437 -1.643 1.702", "O -1.095 -3.065 -0.671", "O 0.132 -0.758 -1.325", "H 3.438 -0.106 -0.908", "H 1.951 0.912 -2.477", "H -0.164 0.881 1.486", "H 0.326 2.161 0.361", "H 3.177 2.378 1.374", "H 1.483 2.846 3.015", "H 2.489 0.665 2.915", "H 2.463 -3.420 0.257", "H 3.227 -2.052 2.132", "H 1.283 -3.483 2.376", "H -1.610 -1.840 2.635", "H -3.873 0.152 0.896", "H -1.059 0.047 -2.112", "H -2.757 1.094 0.352", "H 0.774 1.865 -1.900", "H -1.993 -0.843 1.466", "H 0.009 -1.488 1.354", "H -1.879 -3.214 -1.222", "H -1.440 -2.779 0.200", "H -2.333 2.791 -4.120", "H -0.283 -1.629 -1.076"], "saddle 2": ["O 2.782 -0.563 -0.373", "Si 1.221 0.008 -0.350", "O 1.525 1.264 -1.624", "C 0.672 1.260 0.910", "Si 2.014 1.784 2.104", "O 0.990 -1.415 1.002", "Si 2.084 -2.633 1.417", "O -2.986 0.421 1.045", "O -1.725 0.588 -2.601", "P -1.771 2.102 -2.139", "O -2.641 2.809 -3.271", "O -0.347 2.671 -2.204", "O -2.489 2.291 -0.845", "O -1.451 -1.647 1.741", "O -1.107 -3.076 -0.611", "O 0.094 -0.759 -1.306", "H 3.418 -0.114 -0.948", "H 1.895 0.934 -2.460", "H -0.159 0.855 1.509", "H 0.303 2.169 0.410", "H 3.171 2.374 1.380", "H 1.500 2.809 3.051", "H 2.510 0.634 2.902", "H 2.465 -3.409 0.220", "H 3.263 -2.051 2.084", "H 1.337 -3.495 2.362", "H -1.636 -1.838 2.673", "H -3.889 0.129 0.850", "H -1.025 0.032 -2.128", "H -2.763 1.070 0.329", "H 0.602 1.974 -1.919", "H -2.009 -0.856 1.491", "H 0.038 -1.488 1.372", "H -1.898 -3.233 -1.150", "H -1.441 -2.781 0.262", "H -2.241 2.804 -4.158", "H -0.307 -1.625 -1.029"], "the products' complex": ["O -0.210 -1.272 2.412", "Si 0.811 -0.052 2.014", "O 2.142 -0.561 1.209", "C 1.352 0.808 3.554", "Si 0.005 1.460 4.682", "O 1.730 -2.119 -0.969", "Si 2.892 -2.397 -2.121", "O 0.007 0.992 0.989", "O -2.126 0.780 -1.996", "P -0.715 0.145 -2.277", "O -0.629 -1.288 -1.855", "O -0.481 0.299 -3.804", "O 0.372 1.048 -1.586", "O -2.657 0.605 0.567", "O -1.931 -2.000 0.445", "O -0.529 2.645 -4.851", "H -0.821 -1.629 1.719", "H 2.018 -1.129 0.407", "H 1.995 1.657 3.260", "H 1.986 0.120 4.141", "H 0.589 2.267 5.785", "H -0.945 2.326 3.935", "H -0.768 0.346 5.288", "H 2.527 -3.557 -2.972", "H 3.074 -1.206 -2.989", "H 4.143 -2.683 -1.385", "H -1.304 3.152 -4.557", "H -0.981 0.981 0.996", "H -2.411 0.769 -1.026", "H 0.828 -1.837 -1.292", "H -0.500 1.245 -4.194", "H -3.467 0.936 0.984", "H -2.651 -0.378 0.668", "H -2.395 -2.849 0.395", "H -1.493 -1.861 -0.429", "H 0.235 3.178 -4.577", "H 0.310 1.059 -0.574"], "saddle 3": ["O 0.296 1.595 -0.029", "Si -0.944 0.558 -0.559", "O -0.257 0.815 -2.198", "C -2.673 1.096 -1.024", "Si -2.945 2.943 -0.902", "O -0.575 -1.104 -0.638", "Si -1.445 -2.496 -0.425", "O -1.374 0.400 1.232", "O 2.157 0.275 -2.627", "P 2.898 -0.266 -1.365", "O 2.770 0.857 -0.253", "O 2.056 -1.514 -0.846", "O 4.304 -0.644 -1.591", "O 2.463 0.951 2.591", "O 0.327 -0.573 2.689", "O 1.647 -2.645 1.753", "H 0.226 1.831 0.908", "H -0.748 0.333 -2.880", "H -3.426 0.613 -0.379", "H -2.891 0.805 -2.066", "H -2.716 3.426 0.486", "H -2.022 3.683 -1.801", "H -4.337 3.304 -1.283", "H -0.525 -3.625 -0.686", "H -2.577 -2.528 -1.382", "H -1.976 -2.587 0.956", "H -2.254 0.059 1.446", "H -0.470 -0.154 2.020", "H 1.137 0.525 -2.481", "H 1.829 1.231 -0.181", "H 1.063 -1.382 -0.826", "H 3.166 0.624 3.174", "H 2.802 0.830 1.681", "H 1.115 0.059 2.694", "H 0.704 -1.426 2.310", "H 1.231 -3.510 1.611", "H 1.962 -2.362 0.871"], "intermediate 2": ["O 0.038 0.992 0.223", "Si -1.213 -0.175 0.135", "O -0.949 -1.839 0.337", "C -2.967 0.400 -0.179", "Si -3.204 2.255 -0.187", "O -0.737 -0.365 -1.616", "Si -1.016 0.446 -3.019", "O -1.328 -0.007 1.935", "O 1.581 -1.514 -1.688", "P 2.702 -0.617 -1.057", "O 3.938 -0.685 -2.036", "O 2.196 0.863 -1.105", "O 3.141 -1.071 0.291", "O 2.739 0.751 2.357", "O 0.711 -0.612 3.241", "O 1.295 -2.608 1.736", "H 0.181 1.372 1.103", "H -0.909 -2.319 -0.504", "H -3.615 0.007 0.623", "H -3.355 0.002 -1.130", "H -2.753 2.861 1.093", "H -2.434 2.894 -1.286", "H -4.635 2.612 -0.379", "H -0.321 -0.285 -4.107", "H -0.488 1.833 -2.966", "H -2.466 0.508 -3.327", "H -2.074 -0.483 2.328", "H -0.175 -0.319 2.723", "H 0.642 -1.107 -1.690", "H 3.752 -0.474 -2.969", "H 1.322 1.002 -0.575", "H 2.527 1.608 1.956", "H 2.950 0.157 1.598", "H 1.452 0.028 2.966", "H 0.978 -1.484 2.767", "H 0.483 -2.453 1.196", "H 2.008 -2.174 1.214"], "saddle 4": ["O 0.087 0.966 0.226", "Si -1.197 -0.143 0.173", "O -0.980 -1.809 0.332", "C -2.896 0.490 -0.274", "Si -3.150 2.334 -0.062", "O -0.638 -0.385 -1.663", "Si -1.120 0.273 -3.110", "O -1.358 0.031 1.931", "O 1.539 -1.429 -1.668", "P 2.699 -0.634 -1.056", "O 3.964 -0.742 -2.011", "O 2.314 0.900 -1.095", "O 3.130 -1.078 0.307", "O 2.744 0.714 2.363", "O 0.722 -0.612 3.255", "O 1.282 -2.578 1.735", "H 0.253 1.340 1.104", "H -0.940 -2.286 -0.511", "H -3.613 0.005 0.412", "H -3.212 0.204 -1.290", "H -2.920 2.742 1.348", "H -2.231 3.123 -0.921", "H -4.542 2.713 -0.424", "H -0.037 0.015 -4.087", "H -1.341 1.730 -2.970", "H -2.375 -0.366 -3.575", "H -2.110 -0.442 2.317", "H -0.147 -0.305 2.774", "H 0.449 -0.917 -1.689", "H 3.787 -0.567 -2.952", "H 1.435 1.052 -0.616", "H 2.552 1.583 1.979", "H 2.942 0.126 1.591", "H 1.471 0.024 2.970", "H 0.973 -1.486 2.758", "H 0.469 -2.444 1.193", "H 1.992 -2.140 1.206"]}, "run_times": ["search by a learned potential (OrbMol-v2) plus a model of solvation (37 atoms): 995 s on 32 vCPUs (AMD EPYC).", "convergence of saddles, with the descents to their ends, by B3LYP-D4 in C-PCM water, in PySCF, 9 runs (37 atoms): 726 to 4,109 s each on 16 vCPUs (AMD EPYC, Intel Xeon).", "relaxation of the lowest candidates by B3LYP-D4 in C-PCM water, in PySCF, 5 runs (37 atoms): 870 to 1,129 s each on 16 vCPUs (AMD EPYC, Intel Xeon).", "vibrations by B3LYP-D4 in C-PCM water, in PySCF, 18 runs (37 atoms): 793 to 1,540 s each on 32 vCPUs (AMD EPYC, Intel Xeon).", "def2-TZVPD single points in PySCF, in four functionals in SMD water, and in ωB97M-V also in C-PCM and a vacuum, 11 runs (37 atoms): 1,260 to 1,830 s each on 8 vCPUs (AMD EPYC, Intel Xeon).", "search by a learned potential (OrbMol-v2) plus a model of solvation, 4 runs (14 to 20 atoms): 36 to 636 s each on 16 vCPUs (AMD EPYC, Intel Xeon).", "relaxation of the lowest candidates by B3LYP-D4 in C-PCM water, in PySCF, 3 runs (17 to 20 atoms): 146 to 210 s each on 8 vCPUs (AMD EPYC, Intel Xeon).", "vibrations by B3LYP-D4 in C-PCM water, in PySCF, 3 runs (17 to 20 atoms): 221 to 352 s each on 16 vCPUs (AMD EPYC, Intel Xeon).", "def2-TZVPD single points in PySCF, in four functionals in SMD water, and in ωB97M-V also in C-PCM and a vacuum, 6 runs (3 to 20 atoms): 18 to 464 s each on 4 vCPUs (AMD EPYC, Intel Xeon).", "search by a learned potential (OrbMol-v2) plus a model of solvation, 2 runs (3 to 6 atoms): 10 to 18 s each on 4 vCPUs (AMD EPYC).", "relaxation of the lowest candidates by B3LYP-D4 in C-PCM water, in PySCF, 3 runs (3 to 14 atoms): 17 to 429 s each on 4 vCPUs (AMD EPYC).", "vibrations by B3LYP-D4 in C-PCM water, in PySCF, 3 runs (3 to 14 atoms): 7 to 440 s each on 4 vCPUs (AMD EPYC)."]}